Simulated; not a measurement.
{"formula": "Pd4CuAu", "space_group": "P4/mmm", "property": "Bader charges", "method": {"name": "r²SCAN, with Bader's analysis of the density", "program": "our DFT code", "known_error": "In our tests on over 100 crystals, our DFT code's and VASP's mean charges of an element differed by 0.01 e in the median, and by about 0.3 e at most, in perchlorates, where our DFT code's match a calculation with all the electrons."}, "notes": ["Sites are numbered by element in the order of the structure's list, and are given only where an element's atoms differ by 0.05 e or more.", "A Bader charge is not an oxidation state: in a salt it's usually smaller, and in an alloy it also counts how the atoms share the space.", "Our own script averages the atoms' charges, and gives any maximum of the density on a bond between two like atoms of a non-metal or metalloid to those atoms.", "Electrons between the atoms, as in an electride, count as an atom's unless the density has a maximum there.", "The values leave out spin–orbit coupling."], "values": {"mean_charges_e": {"Pd": -0.05, "Cu": 0.27, "Au": -0.07}, "charges_of_unlike_sites_e": {"Pd1": 0.03, "Pd2": -0.13}, "mean_basin_volumes_Å3": {"Pd": 15.2, "Cu": 10.9, "Au": 16.9}}, "structure": {"cell": {"a": 2.775, "c": 11.525}, "sites": [["Pd", "2g", 0, 0, 0.3198], ["Pd", "2h", 0.5, 0.5, 0.1486], ["Cu", "1a", 0, 0, 0], ["Au", "1d", 0.5, 0.5, 0.5]], "relaxed_in": "r²SCAN", "starting_structure": "a calculated one from the Alexandria database"}, "ground_state": {"method": "r²SCAN", "program": "our DFT code", "energy_above_hull_meV_per_atom": 13, "magnetic_order": "none"}, "run_times": {"this_property": ["Our DFT code, r²SCAN single point with Bader charges (6 atoms, 972 k-points): 18 s on 4 vCPUs (AMD EPYC)."]}}